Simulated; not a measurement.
{"formula": "Sr2InSbS5", "space_group": "Cmc2_1", "property": "dielectric response", "method": {"name": "r²SCAN perturbation theory for the field, and r²SCAN+rVV10 finite displacements for the vibrations, at 0 K", "program": "dft", "known_error": "In our tests against measurements, in r²SCAN, electronic permittivities of main-group and closed-shell compounds were typically 4% too high (65 crystals)."}, "notes": ["The indices and the reflectance, at normal incidence, hold well below the gap and above the vibrations, and the polarisability is by Clausius and Mossotti's relation. A single permittivity is a mean over directions, and the single index and the reflectance follow from the mean electronic permittivity. The principal indices are listed lowest first, and the birefringence is their spread.", "Tensors have x along a and y in the plane of a and b, and a Born tensor is that of the atom at its site's listed position, with a row for each direction of the field. An element's sites are numbered in the structure's order.", "The listed frequencies are harmonic, at Γ and transverse, with each degenerate set given once, and a negative one is imaginary. Stability away from Γ wasn't calculated.", "The values leave out spin–orbit coupling.", "The remaining notes are on the crystal's structure and ground state.", "The gap in r²SCAN+rVV10 is typically 20 to 30% too narrow, by our tests."], "structure": {"cell": {"a": 4.04, "b": 17.689, "c": 12.366}, "sites": [["Sr", "4a", 0, 0.1104, 0], ["Sr", "4a", 0, 0.1297, 0.377], ["In", "4a", 0, 0.4433, 0.2373], ["Sb", "4a", 0, 0.2195, 0.6628], ["S", "4a", 0, 0.0429, 0.624], ["S", "4a", 0, 0.2806, 0.0179], ["S", "4a", 0, 0.3125, 0.323], ["S", "4a", 0, 0.3585, 0.6849], ["S", "4a", 0, 0.4942, 0.9111]], "relaxed_in": "r²SCAN+rVV10", "starting_structure": "a calculated one from the Alexandria database"}, "values": {"static_permittivity": null, "electronic_permittivity": 6.73, "ionic_permittivity": null, "refractive_index": 2.59, "principal_refractive_indices": [2.484, 2.515, 2.775], "birefringence": 0.291, "reflectance_below_the_gap": 0.197, "electronic_polarisability_Å3_per_formula_unit": 34.6, "static_permittivity_tensor": null, "electronic_permittivity_tensor": [[7.7, 0, 0], [0, 6.17, 0], [0, 0, 6.33]], "born_charges_e": [{"site": "Sr1", "mean": 2.71, "tensor": [[2.36, 0, 0], [0, 2.89, 0.26], [0, 0.1, 2.86]]}, {"site": "Sr2", "mean": 2.72, "tensor": [[2.55, 0, 0], [0, 2.72, -0.44], [0, 0.14, 2.89]]}, {"site": "In", "mean": 2.82, "tensor": [[2.95, 0, 0], [0, 3.18, 0.17], [0, 0.45, 2.32]]}, {"site": "Sb", "mean": 4.4, "tensor": [[6.8, 0, 0], [0, 3.52, -0.22], [0, -0.1, 2.87]]}, {"site": "S1", "mean": -2.29, "tensor": [[-2.57, 0, 0], [0, -2.64, -0.16], [0, -0.17, -1.65]]}, {"site": "S2", "mean": -2.91, "tensor": [[-4.78, 0, 0], [0, -1.38, 0.08], [0, 0.24, -2.55]]}, {"site": "S3", "mean": -2.97, "tensor": [[-3.74, 0, 0], [0, -2.43, -0.27], [0, -0.45, -2.76]]}, {"site": "S4", "mean": -2.22, "tensor": [[-1.62, 0, 0], [0, -3.23, -0.11], [0, -0.15, -1.82]]}, {"site": "S5", "mean": -2.25, "tensor": [[-1.94, 0, 0], [0, -2.63, 0.08], [0, 0.38, -2.16]]}], "infrared_active_frequencies_cm-1": [-64, 49, 62, 68, 70, 72, 79, 83, 85, 93, 95, 95, 99, 102, 112, 120, 127, 142, 152, 154, 163, 169, 170, 177, 179, 185, 205, 210, 216, 232, 235, 246, 256, 275, 280, 286, 290, 310, 311, 311, 341, 360], "permittivity_that_each_adds": null, "other_optical_frequencies_cm-1": [-34, 66, 71, 83, 106, 167, 178, 207, 313], "highest_polar_longitudinal_frequency_cm-1": 362}, "ground_state": {"method": "r²SCAN+rVV10", "program": "dft", "energy_above_hull_meV_per_atom": 14, "magnetic_order": "none"}, "notes_on_the_results": {"notes": ["The static permittivity is too unsure to count as a result. A vibration at Γ is imaginary, at 64i cm⁻¹, so in r²SCAN+rVV10 the crystal would distort, unless zero-point motion or heat holds it. The ions' response holds only at a minimum. Moving the atoms along the vibration at 64i cm⁻¹ would lower the space group to Cc. From the electrons and the real vibrations alone, the static permittivity would be 16.5 along a, 16.6 along b and 18.1 along c, with a mean of 17.1. That leaves out a polar vibration that came out imaginary or at zero, so a real crystal's value may be far higher for a field along that vibration's dipole.", "The lowest optical vibration's kinetic energy is 51% S and 47% Sb, and the highest one's 80% S and 20% In.", "By site, the lowest vibration's kinetic energy is 47% Sb, 33% S3 and 18% S2."]}, "run_times": {"this_property": ["r²SCAN+rVV10 finite-difference Γ-point phonons with their ground state (18 atoms, 40 k-points): 2.7 min on 16 vCPUs (AMD EPYC).", "r²SCAN DFPT permittivity and Born charges with their ground state (18 atoms, 40 k-points, further k-points of its own for the field's response): 63 s on 16 vCPUs (AMD EPYC).", "Together these used 59 vCPU-minutes."]}}